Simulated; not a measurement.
{"formula": "CaCO3", "space_group": "R-3c", "property": "relaxed structure and ground state", "method": {"name": "SCAN", "program": "VASP 6.6.1", "in_general": "The crystal is relaxed with density functional theory in VASP, a plane-wave PAW code, using SCAN, a meta-GGA functional, with spin. DFT starts from a learned potential's guess (PET-MAD or PET-OMat) where that lies near the starting structure, and from the starting structure too where the guess goes far. A few collinear magnetic orders are tried wherever a moment survives, and the relaxation keeps the starting symmetry unless such an order lowers it. All this is at 0 K, for perfectly ordered crystals, without zero-point energy, spin–orbit coupling, a Hubbard U or long-range dispersion forces. VASP gives the energies, forces and stresses, and our own optimiser moves the atoms and the cell, with the stress corrected for the finite cutoff."}, "values": {"volume_Å3_per_atom": 12.14, "density_g_per_cm3": 2.74, "formation_energy_eV_per_atom": -2.466, "band_gap_eV": 5.79, "least_direct_gap_eV": 5.92, "magnetic_order": "none"}, "structure": {"cell": {"a": 4.99, "c": 16.893}, "sites": [["Ca", "6b", 0, 0, 0], ["C", "6a", 0, 0, 0.25], ["O", "18e", 0.2572, 0, 0.25]], "relaxed_in": "SCAN", "starting_structure": "a measured one from the Crystallography Open Database", "before_relaxation": {"space_group": "R-3c", "cell": {"a": 4.988, "c": 17.061}, "sites": [["Ca", "6b", 0, 0, 0], ["C", "6a", 0, 0, 0.25], ["O", "18e", 0.2567, 0, 0.25]]}}, "measured": ["Measured at 297 K: a = 4.988 Å and c = 17.061 Å (Markgraf and Reeder, American Mineralogist 70, 590, 1985; COD 9000965). The relaxed volume is 0.9% smaller. In the measured cell, the relaxed fractional coordinates put every atom within 0.01 Å of its measured place."], "notes_on_the_results": {"notes": ["Relaxed CaCO₃: space group R-3c, 10 atoms in the primitive cell, 12.14 Å³ per atom, 2.74 g/cm³", "Neighbours: Ca has 6 O at 2.35 Å [CaO₆ octahedron]. C has 3 O at 1.28 Å. O has 1 C at 1.28 Å and 2 Ca at 2.35 Å.", "Formation energy: −2.466 eV per atom, from fcc Ca (space group Fm-3m), graphite (space group P6_3/mmc) and O₂ molecules.", "Magnetism: no moments survive from a start with parallel spins.", "Band gap (SCAN): 5.79 eV, indirect, from the zone-boundary point k = (0, 0.5, 1) to a point near k = (0, 0, 1). The least direct gap is 5.92 eV, at the zone-boundary point k = (0, 0.5, 1). Here k is in the reciprocal axes of the conventional cell."]}, "run_times": {"this_calculation": ["VASP, SCAN single point, 2 runs (10 atoms): 94 s (50 k-points, spin-polarised, light settings) and 1.9 min (196 k-points) on 4 vCPUs.", "The learned potential PET-OMat, finite-difference Hessian to precondition DFT's relaxation (10 atoms): 10 s on 4 vCPUs (Intel Xeon).", "VASP, SCAN relaxation (10 atoms, 50 k-points, 3 steps): 3.2 min on 4 vCPUs (AMD EPYC).", "VASP, SCAN single point with band energies (10 atoms, 108 k-points, bands at 82 k-points): 3.2 min on 4 vCPUs (AMD EPYC).", "Together these used 40 vCPU-minutes."]}}